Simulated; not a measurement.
{"formula": "Ca2Pt3Ge5", "space_group": "Ibam", "property": "electric field gradients and quadrupole couplings", "method": {"name": "r²SCAN", "program": "dft", "known_error": "These runs use's own PAW data, which differ from the ground state's."}, "notes": ["The gradients are for atoms at rest. Vzz is the tensor's principal value of largest size. A coupling is the size of eQVzz/h, for the isotope's tabulated quadrupole moment Q (Stone, IAEA, INDC(NDS)-0833, 2021). A site's number counts its element's sites in the structure's order.", "Spin–orbit coupling is left out, which can move the gradients at and beside Pt. In our tests it moved some heavy elements' by next to nothing, and Bi's in Bi₂Se₃ by over half."], "caution": "Some of these results are doubtful; see the notes after them.", "values": {"sites": {"Ca": {"Vzz_1e21_V_per_m2": -1.22, "asymmetry": 0.53, "isotope": "43Ca", "quadrupole_coupling_size_MHz": 1.21, "highest_NQR_line_MHz": 0.251}, "Pt1": {"Vzz_1e21_V_per_m2": -6.88, "asymmetry": 0.2, "Vzz_axis": "along a"}, "Pt2": {"Vzz_1e21_V_per_m2": -6.65, "asymmetry": 0.8, "Vzz_axis": "at 26° to its shortest bond (to Ge)"}, "Ge1": {"Vzz_1e21_V_per_m2": 4.54, "asymmetry": 0.19, "isotope": "73Ge", "quadrupole_coupling_size_MHz": 21.5, "highest_NQR_line_MHz": 3.57}, "Ge2": {"Vzz_1e21_V_per_m2": -8.16, "asymmetry": 0.69, "isotope": "73Ge", "quadrupole_coupling_size_MHz": 38.7, "highest_NQR_line_MHz": 6.19}, "Ge3": {"Vzz_1e21_V_per_m2": -8.03, "asymmetry": 0.73, "isotope": "73Ge", "quadrupole_coupling_size_MHz": 38.1, "highest_NQR_line_MHz": 6.06}}}, "structure": {"cell": {"a": 10.345, "b": 11.84, "c": 6.177}, "sites": [["Ca", "8j", 0.2305, 0.3675, 0], ["Pt", "4a", 0, 0, 0.25], ["Pt", "8j", 0.1121, 0.6383, 0], ["Ge", "4b", 0.5, 0, 0.25], ["Ge", "8g", 0, 0.2275, 0.25], ["Ge", "8j", 0.1561, 0.1034, 0]], "relaxed_in": "r²SCAN", "starting_structure": "a calculated one from the Open Quantum Materials Database"}, "ground_state": {"method": "r²SCAN", "program": "dft", "energy_above_hull_meV_per_atom": 3, "magnetic_order": "none"}, "notes_on_the_results": {"notes": ["By Löwdin's projections in the DFT code, Pt1's d orbitals hold 9.00 electrons, and dxy + dx²−y² − (dxz + dyz)/2 − dz² is +0.05, with z along the axis of Vzz; Pt2's d orbitals hold 8.96 electrons, and dxy + dx²−y² − (dxz + dyz)/2 − dz² is +0.01, with z along the axis of Vzz. These counts move charge from anions to cations, so they compare only between sites with like neighbours, and to about 0.03 electron. A positive imbalance makes Vzz more positive, but uneven p orbitals, which aren't counted, often outweigh it.", "The gradient at Pt1 and Pt2 is what is left of large parts that cancel.", "At Ca, Ge1, Ge2 and Ge3, a coarser mesh of k-points may change the gradient by up to a quarter, or by 0.04 × 10²¹ V/m² where it is small.", "We haven't compared a gradient at Pt1 and Pt2 with measurement, so the known error doesn't cover it."]}, "run_times": {"this_property": ["r²SCAN single point with electric field gradients (20 atoms, 540 k-points): 3.1 min on 4 vCPUs (Intel Xeon).", "r²SCAN single point with electric field gradients on a coarser k-mesh as a check (20 atoms, 256 k-points): 78 s on 4 vCPUs (Intel Xeon).", "r²SCAN single point (20 atoms, 256 k-points): 27 s on 16 vCPUs (AMD EPYC).", "Together these used 25 vCPU-minutes."]}}